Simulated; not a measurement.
{"formula": "PrZnPO", "space_group": "R-3m", "property": "refractive index and optical absorption", "method": {"name": "r²SCAN by independent particles, moved to HSE06's gap, without excitons, local fields, phonons or spin–orbit coupling", "program": "our DFT code"}, "notes": ["The 4f electrons of Pr are held in the core, so every transition from or to them is missing, and the real crystal can absorb light below these onsets.", "The onsets share the error of HSE06's gap. In our tests on six semiconductors with 4f electrons in the core, HSE06's gap was narrower than the measured one, mostly an edge of absorption, by 0.35 eV on average and by up to 0.6.", "Coordinates of k are in the reciprocal axes of the conventional cell.", "The remaining notes are on the crystal's structure and ground state.", "Pr is calculated as trivalent, with its 4f electrons held in the core, so their moment and levels are left out. Its PAW file is pslibrary's, regenerated with an added f projector that was set by agreement with VASP.", "The gap in r²SCAN is typically 20 to 30% too narrow, by our tests."], "caution": "Some of these results are doubtful; see the notes after them.", "values": {"refractive_index_at_long_wavelengths": 2.77, "electronic_permittivity": 7.7, "refractive_index_at_589_nm": 3.03, "refractive_index_at_589_nm_by_polarisation": {"across c": 3.05, "along c": 2.99}, "birefringence_at_long_wavelengths": 0.022, "birefringence_at_589_nm": 0.061, "abbe_number": null, "onset_of_direct_absorption_at_1_per_μm_eV": 2.69, "onset_above_band_gap_eV": 0.71, "onset_of_direct_absorption_at_10_per_μm_eV": 3.22, "direct_absorption_at_589_nm_per_μm": 0.01, "efficiency_of_an_ideal_solar_cell_0.5_μm_thick_by_direct_absorption_percent": 7.9}, "structure": {"cell": {"a": 4.004, "c": 31.35}, "sites": [["Pr", "6c", 0, 0, 0.1182], ["Zn", "6c", 0, 0, 0.304], ["P", "6c", 0, 0, 0.3847], ["O", "6c", 0, 0, 0.195]], "relaxed_in": "r²SCAN", "starting_structure": "a calculated one from the Materials Project"}, "ground_state": {"method": "r²SCAN", "program": "our DFT code", "energy_above_hull_meV_per_atom": 0, "magnetic_order_without_4f_moments": "none"}, "notes_on_the_results": {"notes": ["Every transition is moved up by 0.49 eV, which makes the least direct gap 1.98 eV, as in HSE06. That is also its band gap, to within 0.02 eV.", "The transition across r²SCAN's least direct gap, at the zone-boundary point k = (0, 0, 1.5), is forbidden or nearly so: its Kane energy 2|p|²/m is under 0.01 eV. The first transition at that point whose mean Kane energy is 1 eV or more lies 0.80 eV higher.", "Direct absorption that is under 1 per μm, but can still matter in a thick piece, begins at the least direct gap of 1.98 eV.", "Some polarisation reaches 1 per μm at 2.63 eV, and at 3.03 eV all of them do, a spread of 0.40 eV. By axis, it is first reached at 2.63 eV across c and 3.03 eV along c.", "Up to 9 eV, the mean ε₂, smoothed, has peaks of 13 at 5.0 eV and 14 at 6.0 eV.", "Light of 589 nm lies above the direct gap, so the index there is the real part of a complex one, which we haven't tested and which can change fast with the wavelength. The mean index rises by 0.2719 from 656 to 486 nm, for an Abbe number of 7.5, which doesn't count, since the crystal absorbs at or near those wavelengths.", "Sunlight (AM1.5G) offers 15.1 mA/cm² above the band gap of 1.98 eV, of which a film 500 nm thick on a mirror, with no reflection at its front, absorbs 5.2. With only the radiative loss of a perfect absorber with that gap, a film's efficiency would be 7.9%.", "The remaining notes are on the crystal's structure and ground state.", "Learned potentials relaxed some other structures of this formula and put them higher, and DFT didn't calculate them, so one may still be lower."], "on_the_method": {"known_error": "We have no test with 4f electrons held in the core, and in our tests on 54 other crystals with direct gaps over 1.2 eV, it missed the refractive index measured below the gap by 3% on average."}}, "run_times": {"this_property": ["Our DFT code, HSE06 single point with band energies (8 atoms, 98 k-points, bands at 3 k-points): 52 s on 16 vCPUs (AMD EPYC).", "Our DFT code, r²SCAN single point with independent-particle optics, 2 runs (8 atoms, 121 k-points): 9 s (1 k-point for the optics, 22 empty bands) and 92 s (40 empty bands) on 4 vCPUs (AMD EPYC).", "Together these used 21 vCPU-minutes."]}}